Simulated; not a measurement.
{"material": "amorphous SiO₂/largely crystalline HfO₂ with an oxide layer of 50% Dy and 50% Pa", "family": "dipole layers between amorphous silica and largely crystalline hafnia", "design": {"dopant": "Dy", "codopant": "Pa", "share": 50}, "added_cations_1e14_per_cm2": {"Dy": 3.63, "Pa": 3.63}, "method": "Learned potentials made this structure. NEP89 quenched the two films, and PET-MAD relaxed them, and then, with every mass set to 25 u, melted the middle of the stack at 5000 K, held it at 3200 K for 4.5 ps, cooled it to 1400 K in 9 ps and then to 100 K, and relaxed it. r²SCAN in our DFT code at 500 eV (PAW, Γ point, dipole correction) then relaxed it for up to 12 steps, towards 0.12 eV/Å. Atoms tagged 0 stayed where the potentials put them, and those tagged 2 moved as one body. The undoped stacks' and crystalline oxides' values were calculated beforehand in our DFT code, with the same PAW files. A threshold shift is the vacuum step of a blank, which is the same stack with a layer of HfO₂, less this stack's. The learned potential is poor for open 4f shells, so it melted Y in place of Dy, and only the DFT relaxation tells the two apart. There Dy is trivalent, with its 4f electrons held in the core, so their levels are left out of the gap.", "check_against_measurements": "This method missed its check: for six elements, differences between mean shifts were 0.32 V off, where 0.25 was allowed and predicting no change gives 0.44. That supports a large change's direction, and not its size. The other quantities are unchecked. Measured with Dy alone, in other stacks: about −0.25 V from a 1 nm cap, of which an unknown share reached the interface (Van Elshocht et al., Journal of Vacuum Science and Technology B 27, 209, 2009). No measured shift was compared for Pa.", "limits": "There is no silicon channel, gate metal or fixed charge, and the layer was put at the interface by hand. The potentials have no explicit long-range electrostatics. PET-MAD's energies favour large dipoles more than r²SCAN's do, so it probably exaggerates differences between layers. The slab's free faces can set its gap. The melt's height is fixed by an assumed volume for each oxide, which the added thickness mostly repeats.", "note": "This is one small glass. Its step scatters from glass to glass by 0.6 to 1.2 V, depending on the layer, so only the mean of many is a prediction. A state's shares are as our DFT code divides it among the atoms, and another division would give other shares.", "caution": "Some of these results are doubtful; see the notes after them.", "zero_of_the_shifts": "The blank only adds HfO₂ to HfO₂, which should shift nothing, yet its vacuum step lies 0.26 ± 0.05 V from that of the stack with no layer, for an unknown cause. So the zero of these shifts is unsure by about that much, and those from the blank were mostly more negative than the measured ones. This layer's mean shift is negative from the blank and positive from the stack with no layer, so the calculation doesn't show which way it moves a threshold.", "threshold_shift_of_all_cells_V": {"mean": -0.192, "standard_error": 0.068, "cells": 128, "mean_from_the_stack_with_no_layer": 0.073}, "r2SCAN": {"vacuum_step_hafnia_less_silica_eV": -1.19, "slab_gap_eV": 3.192, "highest_filled_state_shares": {"Si": 0.0, "O": 0.74, "Hf": 0.01, "Pa": 0.24, "Dy": 0.0}, "lowest_empty_state_shares": {"Si": 0.0, "O": 0.1, "Hf": 0.01, "Pa": 0.89, "Dy": 0.0}, "threshold_shift_V": -0.354, "largest_force_left_eV_per_angstrom": 0.064, "dopants": {"Dy": {"effective_coordination_number": 5.08, "oxygen_bond_angstrom": 2.235, "share_of_its_oxygens_on_Si": 0.33, "share_of_its_oxygens_on_Hf": 0.67}, "Pa": {"effective_coordination_number": 4.81, "oxygen_bond_angstrom": 2.144, "share_of_its_oxygens_on_Si": 0.05, "share_of_its_oxygens_on_Hf": 0.82}}, "Si_O_Si_bridges": 45, "oxygens_on_one_Si": 6, "O_O_bonds": 0}, "structure_from_the_learned_potentials": {"cell_angstrom": [10.5, 10.5, 29.0], "elements": "Si O Si Si Si O O O O Si O O Si O O O O O Si O O Si O O Si Si O Si O Si O O O O Si O O Si O Si O O O Si Si O Si Si Si O Si O O O Si O O O O O O O O Si O O O O O Si O O Hf O Hf O O O O O O Hf O O O Hf Hf O Hf O O Hf Hf Hf O O Hf O Hf O O Hf Hf Hf O Hf O O O Hf O O Hf Hf Hf O O O O O O Hf O O Hf O O O O O O O O O O Hf O O Hf Hf O O O O Pa O O O O O Pa O Pa O Dy O Dy O Dy O O O O O O Dy O Pa", "tags": "000010011100010000011100110110011101101110000110110000111001101111001000221212122212212122222111211121122122221122122121122111222221111112111111111111111111111111111111", "positions_angstrom": [[8.664, 9.329, 6.119], [10.185, 8.838, 6.058], [7.684, 6.596, 5.972], [7.259, 2.282, 8.398], [8.954, 8.544, 11.035], [2.057, 10.131, 6.04], [5.978, 1.662, 7.604], [1.377, 6.227, 11.841], [3.894, 9.985, 12.156], [2.815, 2.401, 8.947], [9.453, 3.037, 5.125], [3.985, 9.291, 7.515], [4.941, 5.082, 6.145], [10.265, 0.107, 9.139], [10.035, 4.465, 7.374], [1.264, 8.725, 8.104], [8.048, 9.364, 7.639], [1.68, 3.224, 8.171], [7.469, 8.053, 8.438], [2.229, 6.905, 18.564], [3.743, 7.48, 9.822], [2.316, 10.01, 11.982], [6.226, 5.941, 5.629], [8.746, 0.332, 5.508], [5.258, 4.436, 9.124], [4.551, 6.783, 11.106], [8.416, 2.32, 7.282], [9.244, 0.803, 10.209], [4.133, 3.274, 9.266], [5.539, 1.998, 6.058], [4.389, 0.881, 5.788], [3.976, 6.554, 12.607], [10.35, 8.199, 10.284], [7.878, 1.391, 9.604], [3.386, 0.126, 6.829], [2.224, 1.998, 10.387], [0.407, 4.859, 9.807], [2.026, 5.938, 5.992], [8.943, 10.145, 11.308], [5.341, 9.642, 11.447], [6.719, 3.7, 9.016], [6.88, 1.986, 5.136], [7.811, 8.13, 5.371], [4.512, 8.522, 8.816], [0.859, 4.606, 8.288], [10.069, 1.943, 10.994], [1.087, 2.184, 11.499], [1.22, 8.806, 6.482], [0.432, 5.038, 11.424], [5.208, 5.444, 10.417], [9.922, 4.499, 5.745], [8.8, 5.603, 5.35], [1.813, 5.718, 7.593], [5.887, 7.891, 8.298], [8.961, 6.369, 13.151], [1.058, 3.66, 12.104], [7.585, 6.053, 13.917], [4.932, 5.23, 7.749], [3.539, 5.602, 5.527], [1.914, 9.735, 10.455], [1.54, 0.933, 12.507], [0.9, 5.006, 5.229], [5.04, 9.747, 9.846], [0.705, 9.307, 9.47], [7.823, 8.104, 9.983], [9.448, 10.225, 14.662], [4.967, 3.49, 5.834], [1.839, 7.519, 5.739], [1.663, 9.055, 13.119], [8.409, 1.913, 5.711], [7.998, 6.759, 7.586], [3.024, 1.074, 8.073], [6.19, 5.172, 22.349], [7.302, 3.422, 22.059], [4.229, 0.189, 19.664], [10.023, 10.419, 21.861], [9.425, 5.286, 12.019], [7.633, 1.673, 23.873], [3.438, 8.306, 16.652], [4.824, 1.669, 23.825], [10.022, 3.415, 21.857], [3.526, 10.419, 23.448], [4.397, 4.309, 17.522], [2.054, 10.418, 22.056], [7.304, 10.424, 22.059], [9.374, 9.531, 16.653], [0.938, 1.669, 22.338], [7.865, 8.129, 16.634], [0.94, 8.669, 22.34], [2.382, 8.67, 23.87], [2.381, 1.672, 23.864], [8.778, 3.419, 23.446], [0.94, 5.168, 22.339], [1.808, 3.454, 19.667], [7.879, 0.524, 16.557], [0.219, 10.449, 17.949], [6.191, 8.673, 22.347], [5.966, 8.508, 20.264], [7.912, 4.625, 18.759], [0.906, 5.09, 20.332], [4.774, 10.422, 21.865], [3.806, 6.951, 19.96], [3.505, 6.213, 16.885], [8.777, 10.421, 23.448], [7.635, 5.17, 23.875], [1.777, 8.944, 18.006], [10.076, 1.67, 23.817], [4.824, 5.17, 23.823], [2.052, 6.919, 22.057], [6.188, 1.672, 22.348], [4.908, 6.128, 15.451], [1.732, 3.512, 17.721], [3.527, 6.918, 23.449], [3.524, 3.419, 23.448], [7.155, 1.099, 18.326], [10.021, 6.918, 21.857], [4.824, 8.669, 23.82], [1.871, 5.941, 15.758], [2.381, 5.169, 23.869], [7.446, 5.226, 16.968], [3.45, 2.126, 19.611], [8.78, 6.919, 23.448], [7.634, 8.675, 23.874], [8.323, 9.709, 18.848], [9.971, 0.281, 19.754], [9.821, 4.873, 18.305], [4.773, 6.92, 21.864], [10.076, 5.167, 23.814], [4.773, 3.419, 21.865], [2.053, 3.421, 22.052], [10.076, 8.664, 23.816], [3.901, 3.49, 14.997], [2.993, 0.133, 17.893], [5.585, 10.073, 18.171], [6.828, 2.624, 14.649], [0.982, 0.036, 14.549], [6.326, 4.886, 20.161], [7.302, 6.923, 22.064], [4.99, 3.52, 19.525], [4.459, 10.051, 16.289], [0.979, 9.239, 15.997], [8.172, 6.601, 19.359], [4.916, 1.611, 16.622], [0.607, 8.875, 20.021], [2.748, 2.276, 16.311], [5.874, 1.525, 20.08], [0.98, 1.853, 15.322], [8.681, 7.822, 12.424], [6.436, 10.398, 12.302], [0.866, 1.703, 20.224], [5.838, 3.837, 15.873], [6.623, 3.086, 18.132], [6.868, 8.038, 18.472], [5.634, 7.976, 11.619], [5.871, 7.351, 13.965], [9.76, 4.118, 15.432], [7.331, 0.494, 14.279], [10.349, 7.64, 17.479], [1.963, 6.887, 13.7], [4.954, 6.821, 18.377], [5.813, 9.399, 14.956], [10.199, 6.678, 14.177], [8.696, 1.78, 19.325], [3.476, 4.857, 19.948], [3.055, 0.349, 15.09], [10.374, 6.797, 19.58], [3.27, 8.91, 19.796], [10.035, 5.72, 16.276]]}, "structure_after_r2SCAN": {"cell_angstrom": [10.5, 10.5, 29.0], "elements": "Si O Si Si Si O O O O Si O O Si O O O O O Si O O Si O O Si Si O Si O Si O O O O Si O O Si O Si O O O Si Si O Si Si Si O Si O O O Si O O O O O O O O Si O O O O O Si O O Hf O Hf O O O O O O Hf O O O Hf Hf O Hf O O Hf Hf Hf O O Hf O Hf O O Hf Hf Hf O Hf O O O Hf O O Hf Hf Hf O O O O O O Hf O O Hf O O O O O O O O O O Hf O O Hf Hf O O O O Pa O O O O O Pa O Pa O Dy O Dy O Dy O O O O O O Dy O Pa", "tags": "000010011100010000011100110110011101101110000110110000111001101111001000221212122212212122222111211121122122221122122121122111222221111112111111111111111111111111111111", "positions_angstrom": [[8.664, 9.329, 6.119], [10.185, 8.838, 6.058], [7.684, 6.596, 5.972], [7.259, 2.282, 8.398], [8.956, 8.507, 11.029], [2.057, 10.131, 6.04], [5.978, 1.662, 7.604], [1.2, 6.225, 11.925], [3.844, 9.948, 12.163], [2.803, 2.392, 8.955], [9.453, 3.037, 5.125], [3.985, 9.291, 7.515], [4.941, 5.082, 6.145], [10.216, 0.081, 9.122], [10.035, 4.465, 7.374], [1.264, 8.725, 8.104], [8.048, 9.364, 7.639], [1.68, 3.224, 8.171], [7.469, 8.053, 8.438], [2.071, 6.261, 18.283], [3.694, 7.453, 9.766], [2.274, 9.98, 11.926], [6.226, 5.941, 5.629], [8.746, 0.332, 5.508], [5.247, 4.414, 9.113], [4.426, 6.72, 11.068], [8.416, 2.32, 7.282], [9.221, 0.777, 10.214], [4.135, 3.246, 9.248], [5.539, 1.998, 6.058], [4.389, 0.881, 5.788], [3.799, 6.428, 12.542], [10.343, 8.182, 10.258], [7.861, 1.38, 9.605], [3.386, 0.126, 6.829], [2.224, 1.99, 10.402], [0.45, 4.853, 9.806], [2.026, 5.938, 5.992], [8.957, 10.112, 11.327], [5.266, 9.535, 11.448], [6.719, 3.701, 9.004], [6.88, 1.986, 5.136], [7.811, 8.13, 5.371], [4.512, 8.522, 8.816], [0.859, 4.606, 8.288], [10.07, 1.925, 10.96], [1.075, 2.149, 11.508], [1.22, 8.806, 6.482], [0.387, 4.982, 11.421], [5.154, 5.408, 10.408], [9.922, 4.499, 5.745], [8.8, 5.603, 5.35], [1.813, 5.718, 7.593], [5.887, 7.891, 8.298], [8.828, 6.197, 13.009], [1.044, 3.626, 12.113], [7.406, 5.809, 13.619], [4.932, 5.23, 7.749], [3.539, 5.602, 5.527], [1.914, 9.765, 10.385], [1.484, 0.869, 12.504], [0.9, 5.006, 5.229], [4.991, 9.713, 9.858], [0.681, 9.304, 9.454], [7.802, 8.105, 9.985], [9.331, 9.75, 14.503], [4.967, 3.49, 5.834], [1.839, 7.519, 5.739], [1.55, 8.936, 12.925], [8.409, 1.913, 5.711], [7.998, 6.759, 7.586], [3.024, 1.074, 8.073], [5.966, 4.504, 22.101], [7.078, 2.754, 21.81], [4.023, -0.478, 19.406], [9.799, 9.751, 21.613], [9.328, 5.142, 11.877], [7.408, 1.005, 23.624], [3.304, 7.64, 16.26], [4.599, 1.001, 23.576], [9.798, 2.747, 21.608], [3.302, 9.751, 23.199], [4.224, 3.642, 17.336], [1.829, 9.75, 21.807], [7.079, 9.756, 21.811], [9.207, 8.831, 16.365], [0.714, 1.001, 22.09], [7.619, 7.529, 16.373], [0.716, 8.001, 22.092], [2.157, 8.002, 23.622], [2.157, 1.004, 23.615], [8.554, 2.751, 23.197], [0.716, 4.5, 22.09], [1.601, 2.84, 19.461], [7.749, -0.134, 16.396], [0.018, 9.732, 17.675], [5.967, 8.005, 22.099], [5.661, 7.807, 20.013], [7.766, 3.983, 18.551], [0.708, 4.465, 20.092], [4.55, 9.754, 21.616], [3.659, 6.333, 19.71], [3.309, 5.518, 16.656], [8.553, 9.753, 23.199], [7.41, 4.502, 23.626], [1.601, 8.27, 17.706], [9.851, 1.002, 23.569], [4.6, 4.502, 23.575], [1.828, 6.251, 21.808], [5.963, 1.004, 22.1], [4.82, 5.394, 15.304], [1.582, 3.09, 17.53], [3.302, 6.25, 23.2], [3.3, 2.751, 23.199], [6.944, 0.467, 18.096], [9.796, 6.25, 21.609], [4.6, 8.001, 23.572], [1.673, 5.392, 15.524], [2.157, 4.501, 23.621], [7.345, 4.612, 16.759], [3.243, 1.496, 19.218], [8.556, 6.251, 23.2], [7.41, 8.007, 23.626], [8.091, 9.027, 18.679], [9.779, -0.4, 19.498], [9.656, 4.199, 18.064], [4.549, 6.252, 21.616], [9.852, 4.499, 23.565], [4.549, 2.751, 21.617], [1.829, 2.753, 21.804], [9.852, 7.996, 23.568], [3.745, 2.834, 14.928], [2.814, -0.52, 17.636], [5.395, 9.376, 17.938], [6.748, 2.139, 14.468], [0.817, -0.32, 14.443], [6.134, 4.26, 19.928], [7.078, 6.255, 21.816], [4.801, 2.891, 19.307], [4.31, 9.468, 16.049], [0.862, 8.581, 15.637], [7.998, 5.962, 19.119], [4.897, 0.966, 16.464], [0.409, 8.221, 19.774], [2.681, 1.716, 16.317], [5.649, 0.865, 19.836], [0.861, 1.384, 15.411], [8.699, 7.71, 12.377], [6.426, 10.292, 12.179], [0.669, 1.04, 19.96], [5.724, 3.269, 15.706], [6.464, 2.478, 17.914], [6.682, 7.393, 18.245], [5.512, 7.874, 11.629], [5.63, 6.878, 13.909], [9.53, 3.604, 14.957], [7.244, 0.052, 14.154], [10.176, 7.011, 17.219], [1.726, 6.86, 13.816], [4.772, 6.196, 18.096], [5.666, 8.938, 14.706], [9.963, 6.398, 14.178], [8.503, 1.111, 19.083], [3.297, 4.229, 19.734], [2.88, -0.14, 14.992], [10.187, 6.168, 19.334], [3.042, 8.263, 19.51], [9.89, 5.042, 16.027]]}, "notes_on_the_results": {"known_limit": "Where our DFT code holds a lanthanide's 4f shell in the core, it uses pslibrary's PAW files with an added f projector. That projector was set by agreement with VASP, so a repeat in VASP isn't wholly independent. "}, "run_times": ["melt and quench of 2 cells with the learned potential PET-MAD, 64 runs (168 atoms): 2,068 to 5,717 s each on 4 vCPUs (AMD EPYC, Intel Xeon).", "r²SCAN relaxation in our DFT code, 128 runs (168 atoms): 324 to 1,745 s each on 16 vCPUs (AMD EPYC, Intel Xeon).", "HSE06 single point in our DFT code, 4 runs (168 atoms): 558 to 1,203 s each on 16 vCPUs (AMD EPYC, Intel Xeon)."]}